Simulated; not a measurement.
{"formula": "RbAgHCl3", "space_group": "C2/m", "property": "band gap", "method": {"name": "HSE06, without phonons or spin–orbit coupling, but for the values that name the coupling", "program": "dft"}, "notes": ["Coordinates of k are in the reciprocal axes of the conventional cell."], "values": {"band_gap_eV": 4.31, "gap_type": "indirect", "valence_top_at": "zone-boundary point k = (1, 0, −0.5)", "conduction_bottom_at": "Γ", "least_direct_gap_eV": 4.54, "least_direct_gap_at": "Γ", "band_gap_with_spin_orbit_eV": 4.29}, "structure": {"cell": {"a": 11.515, "b": 7.235, "c": 7.954, "beta": 112.67}, "sites": [["Rb", "4i", 0.1975, 0, 0.673], ["Ag", "4g", 0, 0.2126, 0], ["H", "4i", 0.3993, 0, 0.2289], ["Cl", "4i", 0.2762, 0, 0.1449], ["Cl", "8j", 0.0538, 0.2509, 0.3131]], "relaxed_in": "r²SCAN+rVV10", "starting_structure": "a calculated one from the Alexandria database"}, "ground_state": {"method": "r²SCAN+rVV10", "program": "dft", "energy_above_hull_meV_per_atom": 89, "band_gap_eV": 3.39, "magnetic_order": "none"}, "notes_on_the_results": {"notes": ["The gap with spin–orbit coupling is HSE06's, less the 0.02 eV that the coupling takes from the gap in r²SCAN on this structure."], "on_the_method": {"known_error": "In our tests on ten ionic halides to which it gave 4 to 6 eV, HSE06 was 1.1 to 2.6 eV narrower than the measured band gap."}}, "run_times": {"this_property": ["HSE06 single point with band energies (12 atoms, 18 k-points, bands at 3 k-points): 26 s on 16 vCPUs (Intel Xeon).", "r²SCAN single point, 2 runs (12 atoms): 5 s (30 k-points) and 12 s (144 k-points) on 4 vCPUs (Intel Xeon).", "r²SCAN single point with band energies (12 atoms, 30 k-points, bands at 75 k-points): 7 s on 16 vCPUs (Intel Xeon).", "r²SCAN single point with band energies, 2 runs (12 atoms, 30 k-points): 10 s (bands at 15 k-points) and 14 s (bands at 21 k-points) on 4 vCPUs (Intel Xeon).", "r²SCAN+SOC single point with band energies (12 atoms, 30 k-points, with a search for the band edges over many further k-points): 11 s on 16 vCPUs (Intel Xeon).", "Together these used 14 vCPU-minutes.", "Of these, the runs added for a study of the band edges with spin–orbit coupling (methods run: r²SCAN, r²SCAN+SOC) used 7.5 vCPU-minutes.", "A calculation may also rest on runs that weren't added for it."]}}